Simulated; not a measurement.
{"material": "amorphous As₄₂Ge₁₈Te₄₀", "nominal_atomic_percent": {"As": 42.0, "Ge": 18.0, "Te": 40.0}, "how_its_cells_were_made": "A learned potential (a NEP) cooled 6 melts of about 100 atoms (starting temperature 1200 K) at 0.7 K/ps, under 0.3 GPa, and another, PET-MAD, annealed them. VASP, in r²SCAN+rVV10 without spin, then relaxed each glass's atoms and volume at 0 K. The melts were cooled under a load, which was chosen to bring six trial glasses near their measured densities. So fast a quench leaves more disorder than a real glass has, and the composition may really crystallise or unmix.", "cell": "Number 5 of 6. One cell's values scatter about the glass's.", "atoms_in_the_cell": {"As": 42, "Ge": 18, "Te": 40}, "structure": {"method": "A learned potential's quench, last relaxed in r²SCAN+rVV10 by our DFT code.", "cubic_cell_side_angstrom": 14.392, "positions_angstrom": {"As": [[7.88, 11.41, 6.13], [1.43, 12.69, 11.7], [5.23, 11.27, 9.35], [8.12, 1.17, 14.03], [11.96, 6.83, 9.02], [10.59, 10.52, 0.65], [6.37, 5.82, 9.32], [3.14, 5.09, 4.29], [11.25, 13.73, 13.23], [12.63, 11.93, 1.02], [9.78, 4.94, 0.11], [2.85, 0.98, 0.65], [14.06, 10.16, 1.95], [10.08, 0.16, 2.75], [6.76, 9.52, 4.97], [2.48, 6.78, 9.07], [14.14, 5.78, 14.2], [6.03, 10.54, 13.88], [0.89, 6.59, 1.9], [10.77, 10.96, 4.4], [9.12, 4.39, 11.09], [2.29, 1.76, 12.72], [7.43, 13.28, 0.16], [5.11, 7.17, 11.0], [2.26, 11.7, 13.8], [5.77, 3.67, 10.43], [9.12, 10.52, 2.64], [11.32, 6.23, 6.67], [9.81, 4.32, 7.4], [4.08, 13.38, 14.15], [9.66, 5.96, 9.24], [3.76, 11.68, 5.75], [3.16, 9.61, 6.92], [0.66, 14.25, 0.83], [7.65, 4.72, 13.27], [12.13, 12.16, 7.68], [0.32, 0.23, 12.73], [5.01, 10.86, 3.78], [4.99, 6.05, 7.22], [10.43, 1.08, 0.44], [2.47, 4.67, 1.93], [6.45, 9.17, 9.0]], "Ge": [[2.44, 4.63, 10.26], [12.45, 9.29, 3.61], [9.41, 12.15, 13.62], [1.62, 6.89, 12.99], [10.28, 7.56, 0.1], [8.63, 9.8, 7.86], [5.39, 8.5, 6.83], [7.07, 7.02, 12.59], [7.91, 10.77, 12.22], [5.76, 12.2, 7.13], [12.69, 13.28, 9.84], [0.86, 3.11, 2.89], [11.76, 12.82, 3.11], [8.32, 12.87, 2.4], [11.94, 2.06, 5.27], [7.33, 6.27, 3.61], [11.83, 4.61, 2.49], [13.37, 4.83, 8.9]], "Te": [[11.05, 3.56, 12.59], [0.16, 11.04, 7.6], [9.97, 3.57, 4.19], [13.67, 2.1, 1.07], [12.81, 7.92, 13.58], [4.73, 7.08, 3.6], [0.95, 5.46, 7.32], [6.68, 8.23, 0.46], [6.9, 4.81, 5.85], [13.65, 8.31, 5.73], [9.37, 7.96, 6.12], [2.1, 1.41, 4.38], [0.06, 4.0, 11.13], [13.67, 4.47, 4.46], [13.69, 13.82, 4.54], [8.01, 2.38, 9.77], [3.85, 10.04, 12.45], [10.13, 0.02, 6.42], [1.96, 8.31, 4.93], [11.91, 2.79, 8.03], [4.56, 2.9, 4.59], [3.79, 2.81, 8.93], [6.63, 1.93, 1.68], [13.48, 11.43, 11.56], [1.0, 8.18, 10.75], [7.79, 1.34, 5.83], [2.54, 8.25, 0.6], [10.92, 7.21, 2.86], [5.99, 0.36, 7.72], [6.16, 13.26, 3.9], [10.59, 0.16, 10.79], [3.75, 5.23, 12.49], [10.8, 10.39, 9.21], [7.3, 12.53, 10.4], [0.26, 0.63, 9.47], [6.29, 4.68, 1.46], [4.23, 0.23, 11.8], [1.69, 13.38, 7.69], [0.93, 11.64, 3.71], [9.04, 8.44, 11.59]]}}, "density": {"method": "The volume that VASP's r²SCAN+rVV10 gave after the learned potential's quench.", "known_error": "It was about 4% under the measured density in 32 chalcogenide glasses and films.", "g_per_cm3": 5.32}, "thermal_conductivity": {"method": "Calculated by the harmonic theory of Allen and Feldman, in r²SCAN+rVV10 without spin, by our plane-wave PAW DFT code. That relaxed the cell's atoms again at its volume, to 0.003 eV/Å, and found its force constants by perturbation theory, at 300 eV and Γ. They were interpolated to 4×4×4 wavevectors, with the long-ranged forces of the Born charges. A mode's diffusivity sums its couplings to the others by the heat flux, and we gave that sum's delta function a Gaussian's standard deviation of 0.36 meV, which is four spacings of the lower half of the modes. The modes have Bose–Einstein statistics, and the structure is frozen at every temperature. Anharmonicity, the long free paths of sound waves, any electrons' heat and a film's interfaces are left out.", "known_error": "It usually reads low, and it failed its check on changes. For about 35 chalcogenide glasses and films at room temperature, it gave a median of about 0.75 of the measured value, and 0.6 to 1.15 for eight in ten. Most bulk selenides read about 0.7, as did Ge₂Sb₂Te₅, the best-measured film, while one laboratory's films and two Te-rich glasses mostly read high. It followed the changes among bulk Ge–Ga–Se glasses, but among like tellurides it did worse than assuming none. Other temperatures are unchecked, and many such glasses soften or crystallise below 600 K.", "at_300_k_w_per_m_k": 0.14, "along_x_y_and_z_at_300_k_w_per_m_k": [0.15, 0.137, 0.134], "by_temperature_w_per_m_k": {"100 K": 0.13, "150 K": 0.136, "200 K": 0.138, "250 K": 0.14, "300 K": 0.14, "400 K": 0.141, "500 K": 0.141, "600 K": 0.141}}, "dielectric_response": {"method": "Perturbation theory in r²SCAN+rVV10 by our DFT code, on one shifted k-point, with the ions' part from the harmonic modes at Γ. One soft mode can dominate that part in a cell.", "known_error": "These weren't checked against measurements, and defect levels in a quenched cell's gap can inflate them. In 99 chalcogenide cells the electronic constant was a median 6% above that of a method in VASP, and the static one 9%. In this cell, the program warned that the k-points may be too few for this response.", "electronic_dielectric_constant": 15.7, "static_dielectric_constant": 25.1, "mean_born_charges_e": {"As": 0.09, "Ge": 1.92, "Te": -0.96}}, "run_times": ["r²SCAN+rVV10 relaxation, perturbation theory with a field and Allen–Feldman sums in our DFT code (100 atoms): 1,102 s on 16 vCPUs (AMD EPYC)."]}